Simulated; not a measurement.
{"formula": "BaAgFeF7", "space_group": "Cc", "property": "band gap and magnetic moments under pressure", "method": {"name": "r²SCAN+U (U = 2.5 eV on Fe), from cells of slightly less and more volume with the shape and atoms relaxed, at 0 K", "program": "dft", "known_error": "In our tests of r²SCAN on nine mostly stiff crystals without moments, the gap's dE/d ln V was on average 1.0 eV from the measured one and its dE/dP 7 meV per GPa, though a soft crystal's error per GPa can be many times that, and those tests say nothing of a magnet's slopes."}, "notes": ["The remaining notes are on the crystal's structure and ground state.", "r²SCAN+U can choose the wrong magnetic order, or give one to a crystal that really has none."], "caution": "Some of these results are doubtful; see the notes after them.", "structure": {"cell": {"a": 10.992, "b": 10.439, "c": 5.731, "beta": 118.89}, "sites": [["Ag", "4a", 0, 0.088, 0], ["Ba", "4a", 0.1843, 0.3223, 0.6412], ["Fe", "4a", 0.3755, 0.1122, 0.2652], ["F", "4a", 0.0559, 0.4578, 0.9044], ["F", "4a", 0.0804, 0.0882, 0.4799], ["F", "4a", 0.188, 0.188, 0.0879], ["F", "4a", 0.316, 0.0087, 0.9438], ["F", "4a", 0.3187, 0.4859, 0.4728], ["F", "4a", 0.4248, 0.2284, 0.5658], ["F", "4a", 0.4237, 0.2432, 0.0918]], "relaxed_in": "r²SCAN+U (U = 2.5 eV on Fe)", "starting_structure": "a calculated one from the Open Quantum Materials Database"}, "values": {"gap_slope_with_pressure_meV_per_GPa": -11.1, "gap_slope_with_log_volume_eV": 0.48, "least_direct_gap_slope_with_log_volume_eV": 0.24, "log_moment_slope_with_log_volume": -0.01, "hydrostatic_bulk_modulus_GPa": 43.8}, "ground_state": {"method": "r²SCAN+U", "program": "dft", "energy_above_hull_meV_per_atom": 24, "band_gap_eV": 1.38, "magnetic_order": "antiferromagnetic"}, "notes_on_the_results": {"notes": ["With 2% less and more volume (steps of 0.02 in ln V), and the shape and atoms relaxed, in the same magnetic order, the pressure changes by +0.95 and −0.80 GPa, which is a bulk modulus of 43.8 GPa. Each 1% of volume changes a by 0.25%, b by 0.18% and c by 0.59%, and the angles too.", "The r²SCAN+U gap changes by −13 meV when squeezed and by +6 meV when stretched, so dE/d ln V is 0.48 eV and dE/dP is −11.1 meV per GPa. The two sides differ, so that slope is rough.", "The least direct gap changes by −7 meV when squeezed and by +2 meV when stretched, so its dE/d ln V is 0.24 eV and its dE/dP is −5.4 meV per GPa. The two sides differ, so that slope is rough.", "The integral of the spin density's size, which is 0.58 μB per atom, changes by 0.00% when squeezed and by −0.02% when stretched, so d ln m/d ln V is −0.01.", "A slope of under 1 eV in the volume is within the method's error, so even its sign is unsure.", "The remaining notes are on the crystal's structure and ground state.", "The crystal's relaxation moved far from the starting structure.", "The crystal has moments on Ag, which has no U, and in our tests on such compounds the gap in r²SCAN+U was typically a third of HSE06's."]}, "run_times": {"this_property": ["r²SCAN+U relaxation in a fixed cell, 9 runs (40 atoms, 72 k-points, spin-polarised): from 1.7 min (3 steps) to 3.2 min (7 steps) on 16 vCPUs (AMD EPYC), summing to 23 min.", "r²SCAN+U single point with band energies, 3 runs (40 atoms, 72 k-points, bands at 73 k-points, spin-polarised): 2.9 to 3.0 min each on 16 vCPUs (AMD EPYC), summing to 8.9 min.", "Together these used 8.5 vCPU-hours."]}}